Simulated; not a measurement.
{"reaction": "[Ni(C₂H₈N₂)₂(H₂O)₂]²⁺ + C₂H₈N₂ ⇌ [Ni(C₂H₈N₂)₃]²⁺ + 2 H₂O", "what": "Binding of C₂H₈N₂, to give Ni(II) with 3 × ethylenediamine, at a net charge of +2", "ligand": {"name": "ethylenediamine", "as_a_neutral_molecule": "C₂H₈N₂", "SMILES_without_its_movable_protons,_and_with_its_donors_numbered": "[NH2:1]CC[NH2:2]"}, "about": "An equilibrium in water at 25 °C and infinite dilution, of the sort that decides what wet etches, cleans and polishes dissolve and keep in solution. A complex here has one central atom, and is given in its lowest form found, with whatever number of bound waters that has. Ions and ligands are crossed to fill series, so many of these species would really precipitate, polymerise or react further, or form too slowly to be seen, and none of that is considered.", "series": ["Binding of C₂H₈N₂, to give M(II) with 3 × ethylenediamine, at a net charge of +2", "Binding of L, with a charge of 0, to give Ni(II) with 3 × L, at a net charge of +2", "Binding of C₂H₈N₂, to give Ni(II) with n × ethylenediamine, at a net charge of +2"], "method": {"solvent": "There are two models of the water, both inside a continuum. The fuller one gives each solute 12 explicit outer waters, beyond any that are bound to its centre. The other has no outer waters. The continuum has no hydrogen bonds, and hydrates small or highly charged ions too weakly, so without outer waters a reaction that neutralises charge is often too favourable by many powers of ten.", "structures": "The learned potential OrbMol-v2, with a cheap continuum and corrections from DFT, searched the number of bound waters, the donors, the protons' places, the shape and the conformation. The lowest forms were then relaxed in B3LYP-D4 by PySCF, in C-PCM water with SMD's radii, with def2-SVP on H to F, def2-TZVP on heavier atoms (less the main groups' f functions), and diffuse functions on N, chalcogens and halogens. They were ranked by their free energy in ωB97M-V, the main method, less 8 kJ/mol for each bound water, which is our estimate of its gain from outer waters. The lowest was given outer waters, as were any close second and any likely form with one or two more bound waters, which may last only among outer ones. The lowest of those was then taken, by that method and the potential's vibrations, or by DFT's own where those were in doubt. It's used in every method. The model with no outer waters uses the form from which that cluster was begun, which needn't be its own lowest. Except under its clusters, a species is described below as it is with no outer waters.", "outer_waters": "The learned potential searched about 250 arrangements of the outer waters on that form, and B3LYP-D4 relaxed the whole of the likeliest cluster in which the solute keeps its protons and ligands. Its vibrations are from one-sided differences of DFT's forces, less the potential's estimate of their anharmonic error. A solute X has the chemical potential of X(H₂O)₁₂, less that of (H₂O)₁₂ at a twelfth of the liquid's concentration. One minimum so stands for the liquid's many arrangements. Bound waters may come off as it relaxes, which leaves more than 12 outer ones, and those further ones are subtracted at water's own chemical potential. The solute's conformation isn't searched again among the waters, so it may keep an inner hydrogen bond that they would really open. A free ligand, or an ion with only water's ligands, usually has the mean of two or three independent searches. Any CCSD(T) value with outer waters is ωB97M-V's, plus what CCSD(T) changes in the reaction without them, in which each proton is for this counted as H₃O⁺ less H₂O. There is none if a species has another form among the waters.", "free_energies": "All methods share the terms for nuclear motion: a rigid rotor with B3LYP-D4's unscaled harmonic vibrations, from differences of its forces, with Grimme's free-rotor entropy for modes under about 100 cm⁻¹. Small imaginary wavenumbers, which waters' nearly free turns often give, count as real. The terms include the spin's multiplicity and the symmetry number, which for a complex and its clusters is that of its donors on the nearest ideal polyhedron, halved if it's chiral and its ligand isn't. A linear complex has the whole molecule's, if that is larger. Other forms, conformers and orbital degeneracy aren't counted. Solutes are at 1 mol/L, and water is the pure liquid.", "energies": "Final energies are single points by PySCF, in the def2-TZVPD basis with density fitting, in SMD's continuum of water at 25 °C, with SMD18's radii for Br and I and at least 2 Å for each metal. Elements past Kr have def2's scalar-relativistic core potentials, and there is no other relativity, no spin–orbit coupling and no counterpoise correction. The second continuum is C-PCM, with 1.2 times the van der Waals radii (1.32 Å for H, and at least 2.4 Å for metals) and no surface tensions. The values in a vacuum are on the same structures. There most ions with two or more negative charges don't bind their last electrons, which only the basis holds in. Open shells are unrestricted. Several fillings of the centre's open shell were tried where its levels lie close.", "water": "With outer waters, a water molecule's chemical potential is the step from (H₂O)₁₂ to (H₂O)₁₃, by the means of about 16 searches of each. Without them, it's that of one molecule in the continuum, at 55.34 mol/L.", "properties": "Charges, spins and Wiberg's bond orders are of ωB97M-V's orbitals in SMD, in intrinsic atomic orbitals that are built on the free atoms' Hartree–Fock orbitals. The frontier levels are that calculation's too, where the lowest empty one is often a diffuse state, and the dipole is about the centre of mass.", "tests": "Of 464 species that were searched again with twice the starts, 13 came out over 14 kJ/mol lower with outer waters, which is 2.5 powers of ten in a constant, and 13 as much higher. The largest fall was 25 kJ/mol. Of 925 searches of outer waters on ions that had several, 1 ended over 25 kJ/mol above their middle one, or the lower of two. Such a stray is left out, but wouldn't be noticed in a complex with a ligand, which nearly always has only one. In 189 reactions with no outer waters, ωB97M-V/def2-QZVPPD was 2.9 kJ/mol from the main method on average (4.2% of their free energies' mean size). In 189 reactions with no outer waters, ωB97M-V by Psi4 was 0.9 kJ/mol from the main method on average (1.3% of their free energies' mean size).", "runs": "The runs below include those on rival forms, whose warnings needn't apply to the forms that are used."}, "doubts": ["Some of these results are doubtful; see the notes after them."], "results": [{"model": "with 12 outer waters", "equation": "[Ni(C₂H₈N₂)₂(H₂O)₂]²⁺ + C₂H₈N₂ ⇌ [Ni(C₂H₈N₂)₃]²⁺ + 2 H₂O", "known_error": "Against 553 binding constants that were measured, or follow from measured constants, ωB97M-V's values with 12 outer waters were 2.5 powers of ten off on average (50% of their mean size), with a mean error of +1.8. The other methods' average misses were: PBE0-D3(BJ) 3.3, r²SCAN-D4 2.9, CCSD(T) 2.5 (on 131). Between like-charged cases that differ only in the ion or the ligand, the 2741 changes were off by 67% of their measured mean size, and 92% of the 1754 of a power of ten or more had the right sign. Within one oxidation state, the 2708 changes were off by 67% of their measured mean size, and 92% of the 1736 of a power of ten or more had the right sign. The check of ωB97M-V, whose marks were 2 powers of ten, 50% and 85%, was missed. For the 172 with a ligand that we class, like this one, as binding by two donors, the mean error was +2.3, with a standard deviation of 1.8. For the 78 with this case's charges, the mean error was +2.4, with a standard deviation of 1.8. For the 43 with this ion, the mean error was +3.4, with a standard deviation of 2.5. For the 21 with this ligand, the mean error was +2.8, with a standard deviation of 1.6.", "scatter": "Independent searches of one solute's outer waters scatter by about 6 kJ/mol, which here is a standard deviation of about 1.5 in the value.", "log₁₀ K of binding": {"ωB97M-V": 4.6, "PBE0-D3(BJ)": 4.4, "r²SCAN-D4": 2.3}, "agreement": "The 3 methods agree in sign, and span 2.3, or 50% of ωB97M-V's value. They share the structures and the model of the water, whose errors aren't in that spread."}, {"model": "with no outer waters", "equation": "[Ni(C₂H₈N₂)₂(H₂O)₂]²⁺ + C₂H₈N₂ ⇌ [Ni(C₂H₈N₂)₃]²⁺ + 2 H₂O", "known_error": "Against 553 binding constants that were measured, or follow from measured constants, ωB97M-V's values with no outer waters were 9.3 powers of ten off on average (185% of their mean size), with a mean error of +9.3. The other methods' average misses were: PBE0-D3(BJ) 10.0, r²SCAN-D4 10.1, LC-ωPBE-D3(BJ) 10.4, CCSD(T) 9.1 (on 188). Between like-charged cases that differ only in the ion or the ligand, the 2741 changes were off by 121% of their measured mean size, and 93% of the 1754 of a power of ten or more had the right sign. Within one oxidation state, the 2708 changes were off by 120% of their measured mean size, and 93% of the 1736 of a power of ten or more had the right sign. The check of ωB97M-V, whose marks were 2 powers of ten, 50% and 85%, was missed. For the 172 with a ligand that we class, like this one, as binding by two donors, the mean error was +9.8, with a standard deviation of 4.6. For the 78 with this case's charges, the mean error was +4.3, with a standard deviation of 3.5. For the 43 with this ion, the mean error was +9.3, with a standard deviation of 5.4. For the 21 with this ligand, the mean error was +5.5, with a standard deviation of 1.2.", "log₁₀ K of binding": {"ωB97M-V": 9.4, "PBE0-D3(BJ)": 10.4, "r²SCAN-D4": 9.3, "LC-ωPBE-D3(BJ)": 11.8}, "agreement": "The 4 methods agree in sign, and span 2.5, or 27% of ωB97M-V's value. They share the structures and the model of the water, whose errors aren't in that spread.", "in_another_continuum": {"ωB97M-V in C-PCM": 11.0}}], "free_energy's_parts_kJ_per_mol": {"ωB97M-V energy in a vacuum": -92.2, "ωB97M-V SMD solvation": 32.5, "B3LYP-D4 nuclear motion, with spin and symmetry": 6.1, "total with no outer waters": -53.6, "ωB97M-V change to the model with outer waters": 27.2, "total with 12 outer waters": -26.4}, "species": [{"species": "[Ni(C₂H₈N₂)₂(H₂O)₂]²⁺", "spin": "triplet", "spins_tried": ["triplet", "singlet"], "ωB97M-V_⟨S²⟩": 2.004, "coordination_number": 6, "shape": "octahedral", "opposite_each_other": ["H₂O and amine N of C₂H₈N₂", "H₂O and amine N of C₂H₈N₂", "amine N of C₂H₈N₂ and amine N of C₂H₈N₂"], "bonds_to_the_centre": [{"donor": "amine N of C₂H₈N₂", "B3LYP-D4_lengths_Å": [2.107, 2.109, 2.112, 2.113], "ωB97M-V_bond_orders": [0.21, 0.22, 0.21, 0.22]}, {"donor": "H₂O", "B3LYP-D4_lengths_Å": [2.183, 2.185], "ωB97M-V_bond_orders": [0.13, 0.13]}], "ωB97M-V_charges_e": {"Ni": 1.31, "C₂H₈N₂, on average": 0.27, "H₂O, on average": 0.08}, "ωB97M-V_spin_on_the_centre": 1.71, "most_positive_proton": {"on": "O", "ωB97M-V_charge_e": 0.429, "B3LYP-D4_bond_length_Å": 0.971}, "ωB97M-V_levels_eV": {"highest filled": -9.133, "lowest empty": 0.65}, "ωB97M-V_dipole_D": 3.81, "ωB97M-V_SMD_solvation_energy_kJ_per_mol": -791.3, "B3LYP-D4_zero_point_energy_kJ_per_mol": 733.2, "symmetry_number": 1.0, "searched": {"relaxations by the learned potential": 528, "constitutions ranked by DFT": 29, "forms that DFT began to relax": 17}, "other_forms": [{"form": "[Ni(C₂H₈N₂)₂]²⁺", "spin": "singlet", "shape": "square planar", "donors": {"amine N of C₂H₈N₂": 4}, "free_energy_above_it_with_no_outer_waters_kJ_per_mol": {"ωB97M-V": 38.7, "PBE0-D3(BJ)": 31.1, "r²SCAN-D4": 22.8, "LC-ωPBE-D3(BJ)": 5.0}}], "its_clusters_with_outer_waters": [{"hydrogen_bonds_given_to_the_outer_waters": 4, "hydrogen_bonds_taken_from_them": 2, "ωB97M-V_charge_on_them_e": 0.2, "B3LYP-D4_bonds_to_the_centre_Å": {"amine N of C₂H₈N₂": [2.109, 2.115, 2.119, 2.124], "H₂O": [2.154, 2.155]}, "ωB97M-V_chemical_potential_less_that_with_no_outer_waters_kJ_per_mol": -5.8}]}, {"species": "C₂H₈N₂", "spin": "singlet", "most_positive_proton": {"on": "N", "ωB97M-V_charge_e": 0.289, "B3LYP-D4_bond_length_Å": 1.022}, "ωB97M-V_most_negative_donor's_charge_e": -0.72, "ωB97M-V_levels_eV": {"highest filled": -8.885, "lowest empty": 1.43}, "ωB97M-V_dipole_D": 0.48, "ωB97M-V_SMD_solvation_energy_kJ_per_mol": -39.3, "B3LYP-D4_zero_point_energy_kJ_per_mol": 288.7, "symmetry_number": 2, "searched": {"relaxations by the learned potential": 132, "constitutions ranked by DFT": 1, "forms that DFT began to relax": 5}, "its_clusters_with_outer_waters": [{"hydrogen_bonds_given_to_the_outer_waters": 0, "hydrogen_bonds_taken_from_them": 2, "ωB97M-V_charge_on_them_e": -0.24, "ωB97M-V_chemical_potential_less_that_with_no_outer_waters_kJ_per_mol": 13.5}, {"hydrogen_bonds_given_to_the_outer_waters": 1, "hydrogen_bonds_taken_from_them": 2, "ωB97M-V_charge_on_them_e": -0.2, "ωB97M-V_chemical_potential_less_that_with_no_outer_waters_kJ_per_mol": 15.6}, {"hydrogen_bonds_given_to_the_outer_waters": 1, "hydrogen_bonds_taken_from_them": 2, "ωB97M-V_charge_on_them_e": -0.24, "ωB97M-V_chemical_potential_less_that_with_no_outer_waters_kJ_per_mol": 13.2}]}, {"species": "[Ni(C₂H₈N₂)₃]²⁺", "spin": "triplet", "spins_tried": ["triplet", "singlet"], "ωB97M-V_⟨S²⟩": 2.005, "coordination_number": 6, "shape": "octahedral", "bonds_to_the_centre": [{"donor": "amine N of C₂H₈N₂", "B3LYP-D4_lengths_Å": [2.147, 2.148, 2.148, 2.148, 2.148, 2.148], "ωB97M-V_bond_orders": [0.19, 0.19, 0.19, 0.19, 0.19, 0.19]}], "ωB97M-V_charges_e": {"Ni": 1.27, "C₂H₈N₂, on average": 0.24}, "ωB97M-V_spin_on_the_centre": 1.68, "most_positive_proton": {"on": "N", "ωB97M-V_charge_e": 0.322, "B3LYP-D4_bond_length_Å": 1.022}, "ωB97M-V_levels_eV": {"highest filled": -8.72, "lowest empty": 1.02}, "ωB97M-V_dipole_D": 0.02, "ωB97M-V_SMD_solvation_energy_kJ_per_mol": -736.5, "B3LYP-D4_zero_point_energy_kJ_per_mol": 907.0, "symmetry_number": 3.0, "searched": {"relaxations by the learned potential": 616, "constitutions ranked by DFT": 29, "forms that DFT began to relax": 15}, "B3LYP-D4_harmonic_wavenumbers_cm⁻¹": "88 95 106 109 111 135 180 185 191 211 242 243 286 291 294 301 303 319 397 400 424 486 490 497 547 552 568 603 628 641 870 873 878 886 886 887 961 965 969 1007 1009 1010 1013 1017 1019 1066 1070 1072 1097 1098 1098 1118 1122 1124 1272 1273 1273 1298 1300 1300 1334 1336 1337 1386 1387 1387 1419 1420 1421 1461 1462 1462 1469 1469 1470 1589 1592 1593 1595 1596 1598 3040 3040 3040 3046 3046 3047 3091 3091 3092 3104 3104 3105 3484 3485 3485 3485 3486 3487 3557 3558 3558 3558 3558 3559", "B3LYP-D4_atoms_Å": "Ni 0.000 0.000 0.000; N -2.135 -0.235 0.003; C -2.692 0.710 -0.983; C -1.807 0.726 -2.223; N -0.421 1.045 -1.830; H -2.365 -1.195 -0.261; H -2.554 -0.084 0.922; H -3.729 0.460 -1.263; H -2.704 1.712 -0.525; H -1.806 -0.272 -2.689; H -2.206 1.439 -2.963; H -0.324 2.050 -1.671; H 0.228 0.811 -2.583; N 0.203 -0.927 1.927; C -0.192 0.065 2.945; C 0.359 1.431 2.557; N -0.108 1.778 1.201; H 1.173 -1.215 2.074; H -0.360 -1.774 2.015; H 0.157 -0.210 3.954; H -1.292 0.104 2.974; H 0.063 2.185 3.306; H 1.459 1.395 2.539; H -1.072 2.116 1.237; H 0.447 2.544 0.816; N 2.128 0.170 -0.234; C 2.642 -1.154 -0.632; C 1.691 -1.780 -1.643; N 0.333 -1.833 -1.069; H 2.600 0.500 0.610; H 2.330 0.859 -0.962; H 3.659 -1.098 -1.054; H 2.691 -1.785 0.270; H 2.059 -2.777 -1.940; H 1.653 -1.157 -2.550; H 0.257 -2.619 -0.419; H -0.359 -2.001 -1.801", "its_clusters_with_outer_waters": [{"hydrogen_bonds_given_to_the_outer_waters": 3, "hydrogen_bonds_taken_from_them": 0, "ωB97M-V_charge_on_them_e": 0.12, "B3LYP-D4_bonds_to_the_centre_Å": {"amine N of C₂H₈N₂": [2.136, 2.137, 2.148, 2.148, 2.154, 2.157]}, "ωB97M-V_chemical_potential_less_that_with_no_outer_waters_kJ_per_mol": 17.4}], "the_first_cluster's_B3LYP-D4_atoms_Å": "Ni 0.000 0.000 0.000; N -1.770 -1.048 0.651; C -2.802 -0.872 -0.387; C -2.154 -0.959 -1.761; N -1.076 0.040 -1.847; H -1.549 -2.040 0.762; H -2.111 -0.726 1.557; H -3.613 -1.613 -0.300; H -3.246 0.123 -0.259; H -1.710 -1.956 -1.903; H -2.914 -0.822 -2.546; H -1.479 0.967 -1.990; H -0.484 -0.143 -2.657; N 0.847 -0.052 1.980; C 0.173 0.995 2.770; C 0.007 2.241 1.909; N -0.716 1.895 0.674; H 1.851 0.133 1.934; H 0.746 -0.964 2.430; H 0.723 1.241 3.695; H -0.818 0.615 3.064; H -0.504 3.031 2.486; H 1.001 2.629 1.632; H -1.726 1.892 0.846; H -0.560 2.607 -0.044; N 1.762 0.901 -0.836; C 2.777 -0.153 -1.006; C 2.102 -1.417 -1.522; N 1.011 -1.796 -0.608; H 2.129 1.664 -0.266; H 1.519 1.306 -1.746; H 3.584 0.149 -1.695; H 3.236 -0.353 -0.025; H 2.845 -2.224 -1.642; H 1.662 -1.223 -2.512; H 1.395 -2.256 0.220; H 0.400 -2.483 -1.050; O -0.571 -4.045 -3.344; H 0.038 -4.373 -2.635; H -1.442 -3.992 -2.923; O -4.982 0.236 2.079; H -4.284 -0.320 2.461; H -5.431 -0.346 1.445; O -0.826 0.805 -5.128; H -1.730 0.966 -4.766; H -0.629 -0.146 -4.973; O -3.348 1.445 -4.170; H -3.896 0.660 -4.018; H -3.272 1.883 -3.284; O -2.775 -4.356 -0.128; H -3.406 -3.877 0.433; H -2.740 -3.835 -0.945; O 0.929 2.123 -3.548; H 1.553 2.578 -4.133; H 0.292 1.651 -4.152; O 0.090 -1.802 -4.787; H 1.048 -1.703 -4.687; H -0.147 -2.574 -4.216; O -3.037 2.834 -1.848; H -3.304 2.607 -0.931; H -2.112 3.171 -1.788; O -0.410 3.707 -1.788; H -0.305 4.635 -2.045; H 0.093 3.184 -2.464; O -3.773 2.391 0.824; H -4.232 1.630 1.252; H -4.157 3.183 1.229; O 1.115 -5.040 -1.411; H 0.694 -4.851 -0.535; H 1.947 -4.542 -1.403; O -0.249 -4.592 0.940; H -1.167 -4.445 0.605; H -0.018 -3.774 1.406"}], "notes_on_the_results": {"doubts": ["C₂H₈N₂: In a cluster with outer waters: It has an imaginary wavenumber of 102i cm⁻¹, which was counted as real, so it may not be a minimum."]}, "run_times": ["a search by a learned potential (OrbMol-v2, with a cheap continuum), with single points and forces by B3LYP-D4 in C-PCM water in PySCF, 4 runs (37 to 46 atoms): 771 to 2,106 s each on 16 vCPUs (AMD EPYC, Intel Xeon).", "relaxation of the likeliest forms by B3LYP-D4 in C-PCM water, in PySCF, 3 runs (34 to 43 atoms): 884 to 1,894 s each on 16 vCPUs (Intel Xeon).", "relaxation of the likeliest forms by B3LYP-D4 in C-PCM water, in PySCF (31 atoms): 1,093 s on 8 vCPUs (AMD EPYC).", "a search by a learned potential (OrbMol-v2, with a cheap continuum), with single points by B3LYP-D4 in C-PCM water in PySCF, 2 runs (3 to 12 atoms): 18 to 60 s each on 8 vCPUs (AMD EPYC).", "relaxation of the likeliest forms by B3LYP-D4 in C-PCM water, in PySCF, 2 runs (3 to 12 atoms): 17 to 76 s each on 4 vCPUs (AMD EPYC).", "vibrations by B3LYP-D4 in C-PCM water, in PySCF, 2 runs (3 to 12 atoms): 5 to 132 s each on 4 vCPUs (AMD EPYC).", "def2-TZVPD single points in PySCF, in four functionals in SMD water, and in ωB97M-V also in C-PCM and a vacuum, 11 runs (3 to 31 atoms): 11 to 1,941 s each on 4 vCPUs (AMD EPYC, Intel Xeon).", "def2-TZVPD single points in PySCF, in four functionals in SMD water, and in ωB97M-V also in C-PCM and a vacuum, 7 runs (34 to 40 atoms): 883 to 1,906 s each on 8 vCPUs (AMD EPYC, Intel Xeon).", "vibrations by B3LYP-D4 in C-PCM water, in PySCF, 2 runs (25 to 31 atoms): 562 to 1,599 s each on 16 vCPUs (AMD EPYC, Intel Xeon).", "a search of outer waters by a learned potential (OrbMol-v2, with a cheap continuum), 5 runs (48 to 73 atoms): 456 to 1,752 s each on 32 vCPUs (AMD EPYC, Intel Xeon).", "relaxation with outer waters by B3LYP-D4 in C-PCM water, in PySCF, 2 runs (67 to 73 atoms): 2,243 to 3,243 s each on 32 vCPUs (AMD EPYC, Intel Xeon).", "vibrations with outer waters by B3LYP-D4 in C-PCM water, in PySCF, 15 runs (48 to 73 atoms): 1,394 to 3,893 s each on 32 vCPUs (AMD EPYC, Intel Xeon).", "def2-TZVPD single points in PySCF, in three functionals in SMD water, 2 runs (67 to 73 atoms): 1,705 to 2,037 s each on 32 vCPUs (AMD EPYC).", "relaxation with outer waters by B3LYP-D4 in C-PCM water, in PySCF, 3 runs (48 atoms): 734 to 1,024 s each on 16 vCPUs (AMD EPYC).", "def2-TZVPD single points in PySCF, in three functionals in SMD water, 3 runs (48 atoms): 549 to 678 s each on 16 vCPUs (AMD EPYC).", "vibrations by B3LYP-D4 in C-PCM water, in PySCF (37 atoms): 1,514 s on 32 vCPUs (AMD EPYC)."]}